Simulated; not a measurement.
{"formula": "Na6MgF8", "space_group": "Fm-3m", "property": "orbital make-up of the electronic states", "method": {"name": "r²SCAN, with Löwdin's projections of the states", "program": "our DFT code", "known_error": "In our tests on 61 crystals, our DFT code and VASP agreed within 0.05 eV on a centre and 1 point on a share nine times in ten, but another choice of orbitals often changes a share by 10 to 60% of itself, and typically moves a centre by 0.1 eV, or by 0.3 for an early metal's d and 0.7 for a metal's p."}, "notes": ["Our DFT code projects the states on free atoms' orbitals, made orthogonal by Löwdin's method, and our own script averages over energy, so counts and shares are approximate.", "A shell's centre is the mean energy of the middle 80% of its filled states, over all its element's atoms, and its marks are the means around their 10% and 90% points. Its count includes its share of the bonds, so a formally empty shell has one too.", "What a shell has below the lowest energy that is counted, as in the 2s bands of N, O and F, is left out, so its count can be short.", "Energies are from the valence-band top, and states are counted down to −12 eV. A shell may have gaps between its marks, so its centre is a mean and needn't be a level. Weight in a distant band can pull a mark far out, and the centre too.", "The shares of the highest filled and the lowest empty state are means over any states that are degenerate with them. Those within 0.3 eV can differ, since a flatter band nearby can outweigh that state.", "The remaining notes are on the crystal's structure and ground state.", "The gap of a halide in r²SCAN is typically 25 to 35% too narrow, by our tests."], "caution": "Some of these results are doubtful; see the notes after them.", "values": {"filled_shells": {"F 2p": {"electrons_per_atom": 5.8, "centre_eV": -0.67, "lower_mark_eV": -1.6, "upper_mark_eV": -0.1}}, "shares_within_0.3_eV_of_the_valence_band_top_percent": {"F 2p": 99, "the rest": 1}, "shares_within_0.3_eV_of_the_conduction_band_bottom_percent": {"F 2p": 1, "the rest": 99}, "shares_of_the_highest_filled_state_percent": {"F 2p": 99, "the rest": 1}, "shares_of_the_lowest_empty_state_percent": {"the rest": 100}}, "structure": {"cell": {"a": 9.148}, "sites": [["Na", "24d", 0, 0.25, 0.25], ["Mg", "4a", 0, 0, 0], ["F", "8c", 0.25, 0.25, 0.25], ["F", "24e", 0.2176, 0, 0]], "relaxed_in": "r²SCAN", "starting_structure": "a calculated one, made by putting other elements into a structure from the Materials Project or the Crystallography Open Database and relaxing it with the learned potential PET-OMat"}, "ground_state": {"method": "r²SCAN", "program": "our DFT code", "energy_above_hull_meV_per_atom": 9, "magnetic_order": "none"}, "notes_on_the_results": {"notes": ["The rest of the states lies in shells that aren't named, such as most elements' outer s, or in no orbital, as between the atoms. At the conduction-band bottom it is so large that the named shells are a poor description. Most metals' empty p shells aren't projected on, so their neighbours' counts and shares take in part of that weight."]}, "run_times": {"this_property": ["Our DFT code, r²SCAN single point with density of states (15 atoms, 5×5×5 k-mesh, 11×11×11 k-mesh for the density of states): 6 s on 16 vCPUs (AMD EPYC)."]}}